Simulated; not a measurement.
{"formula": "ScZrFeRh", "space_group": "P4mm", "property": "magnetocrystalline anisotropy and orbital moments", "method": {"name": "r²SCAN with spin–orbit coupling, in the projected form, by second variation, summed by tetrahedra", "program": "dft", "known_error": "On 20 ferromagnetic metals in our tests, given their measured structures and orders, it had the measured easy direction for 16 and the anisotropy constant within a factor of two for 10, but another order can reverse its sign. r²SCAN has no unique form for spins that can tilt. On 60 random magnets with small cells, in the DFT code but with smearing, older PAW data and coarser k-meshes, the spin–orbit part in its multicollinear form, which we trust less, differed from the projected form's by a median of 21%, and had the other sign for 6. In the projected form, second variation came within 10% of self-consistent runs for 56 of the 58 of those that had both."}, "notes": ["In the calculated order, spins are opposed in half of the Fe–Fe pairs at 3.19 Å and in all at 4.51 Å. The real crystal's pattern can be another.", "The anisotropy is for 0 K, and includes the dipolar energy. We haven't tested the orbital moments against measurements.", "The remaining notes are on the crystal's structure and ground state.", "r²SCAN puts the magnetic metals Cr, Fe and Co too low in energy beside many of their compounds, so one that has been made can seem unstable, most of all where that element is among its competing phases.", "r²SCAN can give a metal moments that are too large, or that the real one lacks, and can choose the wrong order."], "caution": "Some of these results are doubtful; see the notes after them.", "structure": {"cell": {"a": 3.188, "c": 6.469}, "sites": [["Sc", "1a", 0, 0, 0], ["Zr", "1a", 0, 0, 0.4803], ["Fe", "1b", 0.5, 0.5, 0.2518], ["Rh", "1b", 0.5, 0.5, 0.743]], "relaxed_in": "r²SCAN", "starting_structure": "a calculated one from the Alexandria database"}, "values": {"anisotropy_constant_MJ_per_m3": 0.0043, "anisotropy_energy_meV_per_magnetic_atom": 0.0017, "easy_axis": "c", "hard_axis": "b", "direction_is_clear_of_the_k_point_error": false, "orbital_moments_μB": {"spins along c": {"Fe": 0.016, "Rh": 0.009}, "spins along a": {"Fe": 0.018, "Rh": 0.012}}}, "ground_state": {"method": "r²SCAN", "program": "dft", "energy_above_hull_meV_per_atom": 120, "magnetic_order": "antiferromagnetic", "kind_of_order_is_decided_in_this_method": false}, "notes_on_the_results": {"notes": ["Spin–orbit coupling is added to the collinear state by second variation. In r²SCAN the spin moments within atomic spheres are Fe ±1.26, Rh ±0.15 μB.", "The easiest direction comes out as c. Spins along a cost 0.0017 meV per magnetic atom more, and along b, the hardest, 0.0513. The barrier between the first two is K = 0.0043 MJ/m³, to within about 0.0104 from the k-points and how they are summed. K is too near its error, so which direction is easier isn't settled. The order has less symmetry than the crystal, and this is for the domain whose spins are reversed by the shortest step along b and kept by that along a.", "In meV per magnetic atom, the energy along a less that along c is made of +0.0055 from spin–orbit coupling in second variation with smearing, −0.0008 from removing the smearing and −0.0029 from the dipolar fields between the atoms (without a sample's shape). Half the change in each element's spin–orbit energy is Sc +0.0035, Zr −0.0103, Fe +0.0097, Rh +0.0011. That splits what two elements cause together equally between them, and would add up to the first part if second order were exact.", "Orbital moments are means over a site's atoms, projected on orthogonalised (Löwdin) atomic orbitals, in second variation, and positive where parallel to the atom's spin.", "The elements' parts nearly cancel, so second variation may be far off a self-consistent result.", "The dipolar part is summed over the spin density of the run without spin–orbit coupling. It leaves out each atom's field on itself, taking an atom to be all the points that lie nearest to it. With touching spheres as the atoms, it would be −0.0024 meV per magnetic atom, in place of −0.0029.", "In its projected form, r²SCAN sees the spin density only along the direction that is being tested, so a tilt of the spins away from that direction has no exchange field.", "The finest k-mesh has 2,048 points. The directions' energies are summed on it by tetrahedra, which have no smearing but converge more slowly with the k-mesh. The density, the spin and orbital moments and the elements' shares have a Gaussian smearing of 0.1 eV. The PAW data and the cutoff, of 561 eV, are the defaults of the DFT code.", "The remaining notes are on the crystal's structure and ground state.", "The magnetic order is undecided, since the lowest states are too close to rank with confidence.", "In its magnetic order, a distortion strains the crystal by up to 0.3%, which is averaged out in the structure that is given."]}, "run_times": {"this_property": ["r²SCAN single point (8 atoms, 256 k-points, spin-polarised): 54 s on 4 vCPUs (Intel Xeon).", "NumPy and SciPy, dipolar sum over the spin density: 5 s on 4 vCPUs (Intel Xeon).", "r²SCAN single point with force-theorem magnetic anisotropy, continued from the converged state (8 atoms, 256 k-points, 2,048-point k-mesh for the non-self-consistent bands, spin-polarised): 6.5 min on 4 vCPUs (Intel Xeon).", "Together these used 30 vCPU-minutes."]}}